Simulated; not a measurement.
{"formula": "La(CN2)Cl", "space_group": "P2_1/m", "property": "effective masses", "method": {"name": "r²SCAN without spin–orbit coupling or phonons, as the bare bands' conductivity masses, averaged over each edge's carriers at 300 K", "program": "The DFT code and BoltzTraP2 26.3.1", "known_error": "We have no test on bands as narrow as its holes', whose masses depend strongly on the functional, and whose real carriers often hop as small polarons, while in our tests the electrons' masses of 12 semiconductors were 8% off HSE06's."}, "notes": ["A carrier's mass is the harmonic mean over directions.", "The distance to the next band is the least at one k-point, among the states within 0.1 eV of the edge.", "Coordinates of k are in the reciprocal axes of the conventional cell.", "The remaining notes are on the crystal's structure and ground state.", "The gap in r²SCAN is typically 20 to 30% too narrow, by our tests."], "structure": {"cell": {"a": 5.338, "b": 4.035, "c": 7.589, "beta": 100.43}, "sites": [["La", "2e", 0.1781, 0.25, 0.236], ["C", "2e", 0.3466, 0.25, 0.8588], ["N", "2e", 0.1225, 0.25, 0.881], ["N", "2e", 0.5676, 0.25, 0.841], ["Cl", "2e", 0.7445, 0.25, 0.4567]], "relaxed_in": "r²SCAN", "starting_structure": "a measured one from the Crystallography Open Database"}, "values": {"electron_mass_mₑ": 2.8, "electron_masses_by_direction_mₑ": {"at 9° from a": 1.6, "at 9° from the normal to the ab plane": 3.0, "along b": 9.3}, "electron_density_of_states_mass_mₑ": 3.5, "effective_density_of_conduction_states_at_300_K_per_cm3": 1.6e+20, "conduction_bottom_at": "Γ", "distance_to_the_next_conduction_band_eV": 0.16, "hole_mass_mₑ": 4.2, "hole_masses_by_direction_mₑ": {"at 5° from a": 2.0, "along b": 6.3, "at 5° from the normal to the ab plane": 20}, "hole_density_of_states_mass_mₑ": 10, "effective_density_of_valence_states_at_300_K_per_cm3": 8.5e+20, "valence_top_at": "near k = (0.5, 0.15, 0)", "distance_to_the_next_valence_band_eV": 0.0}, "ground_state": {"method": "r²SCAN", "program": "dft", "energy_above_hull_meV_per_atom": 0, "magnetic_order": "none"}, "run_times": {"this_property": ["r²SCAN single point with band energies, 2 runs (10 atoms, 60 k-points): 6 s (bands at 1 k-point) and 14 s (bands at 95 k-points) on 4 vCPUs (AMD EPYC).", "r²SCAN single point with band energies, 4 runs (10 atoms, 60 k-points): from 7 s (bands at 254 k-points) to 12 s (bands at 320 k-points) on 16 vCPUs (AMD EPYC), summing to 37 s.", "BoltzTraP2, band interpolation and Boltzmann transport (10 atoms, 9 bands, 608 irreducible k-points): 11 s on 4 vCPUs (Intel Xeon).", "Together these used 12 vCPU-minutes."]}}